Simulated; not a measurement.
{"formula": "Y5Rh5Ga", "space_group": "Cmcm", "property": "relaxed structure and formation energy", "method": {"name": "r²SCAN", "program": "dft", "known_error": "On alloys and other crystals with few anions or none in our tests, it missed measured formation enthalpies by 0.05 eV per atom and volumes by 1.5% on average. Its competing phases and elements may have used any of our builds. Put on one zero, their energies agreed within 0.13 meV per atom in nine of ten, but about one magnetic run in fifty ended in another state."}, "notes": ["A learned potential took the relaxation's first steps, and DFT finished it. No distortion of lower symmetry was looked for, except any that an order of spins or orbitals brings, so the crystal may be unstable against one.", "The hull is built from a list of measured and predicted phases of these elements, in the same method. Most of those were relaxed by a learned potential and then loosely by DFT, which in a few left the potential's cell as it was.", "In our tests the cohesive energies of 22 transition metals missed by 0.4 eV per atom on average, and a compound carries its elements' errors in proportion.", "The states at the Fermi level are averaged over about 0.1 eV.", "A label such as Y1 counts that element's sites, in the structure's order.", "The formation energy is relative to hcp Y (ferromagnetic in r²SCAN, unlike the real metal; the moments lower that metal by about 40 meV per Y atom), fcc Rh and α-Ga.", "Our list of phases has no other structure of this formula, so none was compared."], "structure": {"cell": {"a": 4.005, "b": 10.506, "c": 21.718}, "sites": [["Y", "4c", 0, 0.3088, 0.25], ["Y", "8f", 0, 0.0226, 0.1579], ["Y", "8f", 0, 0.3, 0.067], ["Rh", "4c", 0, 0.5844, 0.25], ["Rh", "8f", 0, 0.2549, 0.6541], ["Rh", "8f", 0, 0.4135, 0.5542], ["Ga", "4a", 0, 0, 0]], "relaxed_in": "r²SCAN", "before_relaxation": {"source": "a guess, made by putting other elements into another crystal's structure, and relaxing or resizing it with learned potentials", "space_group": "Cmcm", "cell": {"a": 3.995, "b": 10.557, "c": 21.697}, "sites": [["Y", "4c", 0, 0.3014, 0.25], ["Y", "8f", 0, 0.0196, 0.1572], ["Y", "8f", 0, 0.2994, 0.0663], ["Rh", "4c", 0, 0.5772, 0.25], ["Rh", "8f", 0, 0.2591, 0.6547], ["Rh", "8f", 0, 0.4142, 0.5551], ["Ga", "4a", 0, 0, 0]]}}, "values": {"formation_energy_eV_per_atom": -0.859, "energy_above_hull_meV_per_atom": 37, "cohesive_energy_eV_per_atom": 5.46, "band_gap_eV": 0.0, "states_at_fermi_level_per_eV_per_atom": 0.5, "unenhanced_sommerfeld_coefficient_mJ_per_K2_per_mol_of_atoms": 1.18, "density_g_per_cm3": 7.48, "volume_Å3_per_atom": 20.77, "magnetic_order": "none", "dimensions_of_bonding": 3, "is_polar": false, "nearest_neighbours_Å": {"Rh–Ga": 2.49, "Rh–Rh": 2.68, "Y–Rh": 2.81}, "neighbours": {"Y1": "7 Rh (1 at 2.90, 4 at 2.97 and 2 at 3.09 Å) and 6 Y at 3.61 Å", "Y2": "7 Rh at 2.90 to 3.09 Å, 1 Ga at 3.44 Å and 6 Y (1 at 3.52, 3 at 3.61 and 2 at 3.66 Å)", "Y3": "6 Rh (2 at 2.81, 1 at 2.89 and 3 at 3.02 Å), 3 Ga (2 at 3.25 and 1 at 3.47 Å) and 5 Y (1 at 3.52, 2 at 3.66 and 2 at 3.69 Å)", "Rh1 and Rh2": "2 Rh at 2.68 to 2.73 Å and 7 Y at 2.81 to 3.09 Å", "Rh3": "2 Ga at 2.49 Å, 2 Rh at 2.73 and 2.98 Å and 6 Y (1 at 2.89, 3 at 3.02 and 2 at 3.09 Å)", "Ga": "4 Rh at 2.49 Å and 8 Y (4 at 3.25, 2 at 3.44 and 2 at 3.47 Å) [distorted icosahedron]"}, "lowest_mixture_of_other_formulas": [{"formula": "YRh", "space_group": "Pm-3m", "share_of_atoms": 0.545, "formation_energy_eV_per_atom": -0.874, "structure_is_from": "the Materials Project"}, {"formula": "Y2Rh2Ga", "space_group": "Immm", "share_of_atoms": 0.455, "formation_energy_eV_per_atom": -0.923, "structure_is_by_analogy": true}], "energy_above_that_mixture_meV_per_atom": 37}, "notes_on_the_results": {"notes": ["The relaxed crystal is itself among the listed phases, one built by analogy with a form of Y₅Co₅Ga.", "No lower state came from starting with parallel or opposed spins."]}, "run_times": {"relaxation_and_ground_state": ["The learned potential PET-MAD, first guess at the structure, which DFT may not use (22 atoms): 16 s on 4 vCPUs (AMD EPYC).", "r²SCAN single point, 2 runs (22 atoms): 37 s (80 k-points, light settings) and 56 s (24 k-points, spin-polarised) on 4 vCPUs (Intel Xeon).", "r²SCAN single point, 10 runs: from 13 s to 38 s (both of those: 22 atoms, 80 k-points, spin-polarised, light settings) on 16 vCPUs, summing to 4.1 min.", "r²SCAN relaxation (22 atoms, 80 k-points, 7 steps): 33 s on 16 vCPUs (Intel Xeon).", "r²SCAN single point with band energies (22 atoms, 96 k-points, bands at 152 k-points): 31 s on 16 vCPUs (AMD EPYC).", "Together these used 89 vCPU-minutes."]}}